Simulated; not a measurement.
{"material": "amorphous SiO₂/largely crystalline HfO₂ with an oxide layer of 75% Nd and 25% Mo", "family": "dipole layers between amorphous silica and largely crystalline hafnia", "design": {"dopant": "Nd", "codopant": "Mo", "share": 25}, "added_cations_1e14_per_cm2": {"Mo": 1.81, "Nd": 5.44}, "method": "Learned potentials made this structure. NEP89 quenched the two films, and PET-MAD relaxed them, and then, with every mass set to 25 u, melted the middle of the stack at 5000 K, held it at 3200 K for 4.5 ps, cooled it to 1400 K in 9 ps and then to 100 K, and relaxed it. r²SCAN in our DFT code at 500 eV (PAW, Γ point, dipole correction) then relaxed it for up to 12 steps, towards 0.12 eV/Å. Atoms tagged 0 stayed where the potentials put them, and those tagged 2 moved as one body. The undoped stacks' and crystalline oxides' values were calculated beforehand in our DFT code, with the same PAW files. A threshold shift is the vacuum step of a blank, which is the same stack with a layer of HfO₂, less this stack's. The learned potential is poor for open 4f shells, so it melted La in place of Nd, and only the DFT relaxation tells the two apart. There Nd is trivalent, with its 4f electrons held in the core, so their levels are left out of the gap.", "check_against_measurements": "This method missed its check: for six elements, differences between mean shifts were 0.32 V off, where 0.25 was allowed and predicting no change gives 0.44. That supports a large change's direction, and not its size. The other quantities are unchecked. No measured shift was compared for Mo. No measured shift was compared for Nd.", "limits": "There is no silicon channel, gate metal or fixed charge, and the layer was put at the interface by hand. The potentials have no explicit long-range electrostatics. PET-MAD's energies favour large dipoles more than r²SCAN's do, so it probably exaggerates differences between layers. The slab's free faces can set its gap. The melt's height is fixed by an assumed volume for each oxide, which the added thickness mostly repeats.", "note": "This is one small glass. Its step scatters from glass to glass by 0.6 to 1.2 V, depending on the layer, so only the mean of many is a prediction. A state's shares are as our DFT code divides it among the atoms, and another division would give other shares.", "caution": "Some of these results are doubtful; see the notes after them.", "zero_of_the_shifts": "The blank only adds HfO₂ to HfO₂, which should shift nothing, yet its vacuum step lies 0.26 ± 0.05 V from that of the stack with no layer, for an unknown cause. So the zero of these shifts is unsure by about that much, and those from the blank were mostly more negative than the measured ones.", "threshold_shift_of_all_cells_V": {"mean": -0.444, "standard_error": 0.076, "cells": 126, "mean_from_the_stack_with_no_layer": -0.181}, "r2SCAN": {"vacuum_step_hafnia_less_silica_eV": -2.493, "slab_gap_eV": 1.79, "highest_filled_state_shares": {"Si": 0.03, "O": 0.95, "Hf": 0.0, "Nd": 0.02, "Mo": 0.0}, "lowest_empty_state_shares": {"Si": 0.01, "O": 0.38, "Hf": 0.02, "Nd": 0.01, "Mo": 0.58}, "threshold_shift_V": 0.714, "largest_force_left_eV_per_angstrom": 0.725, "dopants": {"Mo": {"effective_coordination_number": 4.29, "oxygen_bond_angstrom": 1.804, "share_of_its_oxygens_on_Si": 0.22, "share_of_its_oxygens_on_Hf": 0.44}, "Nd": {"effective_coordination_number": 4.75, "oxygen_bond_angstrom": 2.345, "share_of_its_oxygens_on_Si": 0.37, "share_of_its_oxygens_on_Hf": 0.63}}, "Si_O_Si_bridges": 39, "oxygens_on_one_Si": 18, "O_O_bonds": 0}, "structure_from_the_learned_potentials": {"cell_angstrom": [10.5, 10.5, 30.0], "elements": "Si O O Si O O O O O O O O O O Si O O O O Si O Si O Si O O O Si O O Si O Si Si O O O O O Si O O Si Si Si Si Si O O O O O O Si Si O O O Si Si Si Si O O O O O O Si Si O O O O O Hf O O Hf Hf O O O Hf Hf O Hf O Hf O O Hf O O O O O O O O O O Hf Hf O Hf O Hf Hf Hf O O Hf O O O O O O O O Hf O O O O O O Hf O O Hf O Hf Hf O Hf O Hf Hf Hf O O O Nd Nd Nd O O Nd O O O O O O O Mo O O Nd Mo O Nd O O O", "tags": "01100000110010110111111101010010011001101110101111100110110000110000011012222112121222122211122222122121112111112111221112112121122211112221212211111111111111111111111", "positions_angstrom": [[5.218, 5.362, 8.065], [9.963, 4.582, 15.926], [9.179, 3.631, 9.63], [4.324, 3.213, 6.176], [1.137, 1.319, 5.992], [6.629, 0.207, 6.194], [0.399, 10.289, 8.146], [4.559, 6.758, 7.506], [5.736, 7.712, 19.194], [5.547, 1.987, 10.387], [2.836, 3.386, 5.534], [2.194, 7.564, 6.722], [2.848, 8.407, 11.523], [7.838, 1.337, 8.312], [1.642, 3.54, 9.35], [8.965, 6.166, 10.194], [4.456, 1.588, 6.305], [0.741, 8.34, 10.141], [3.29, 5.969, 11.489], [2.138, 2.471, 13.826], [5.208, 5.356, 9.678], [5.47, 0.437, 9.915], [2.095, 0.121, 10.248], [5.969, 2.817, 11.728], [0.028, 6.51, 5.573], [0.304, 0.324, 12.056], [10.154, 7.907, 7.727], [3.131, 9.376, 10.231], [5.563, 3.87, 5.3], [4.366, 4.037, 7.599], [5.522, 8.702, 17.89], [4.326, 9.26, 6.353], [7.028, 4.199, 6.002], [9.696, 5.133, 9.229], [9.032, 9.561, 9.562], [3.38, 8.829, 8.718], [7.637, 2.713, 6.21], [6.847, 10.214, 10.238], [2.428, 1.864, 12.361], [1.472, 2.885, 6.27], [0.865, 1.746, 14.483], [9.651, 3.052, 12.409], [8.158, 0.4, 9.641], [0.607, 7.782, 6.404], [3.923, 7.295, 12.235], [0.201, 0.11, 6.525], [10.114, 8.964, 15.172], [4.872, 4.006, 11.931], [1.782, 4.061, 13.884], [6.173, 2.06, 13.097], [0.796, 8.728, 14.044], [1.792, 2.91, 7.862], [9.182, 0.542, 6.213], [4.086, 4.8, 10.755], [8.783, 3.007, 11.043], [9.522, 5.233, 7.623], [7.337, 3.703, 11.413], [3.09, 3.799, 9.998], [10.381, 8.952, 8.959], [7.81, 1.194, 6.71], [5.103, 0.162, 6.746], [3.623, 8.076, 7.292], [0.832, 4.936, 9.414], [0.937, 2.394, 10.286], [5.194, 0.178, 8.354], [0.514, 9.245, 5.689], [6.644, 5.122, 7.297], [0.252, 3.848, 5.797], [9.777, 5.136, 6.036], [1.449, 1.203, 11.227], [9.167, 10.198, 14.684], [8.309, 4.967, 5.314], [0.66, 1.329, 19.568], [5.506, 8.468, 22.875], [5.507, 5.749, 22.691], [2.009, 7.003, 24.273], [2.008, 5.75, 22.691], [9.031, 7.212, 18.95], [7.11, 3.417, 19.26], [5.504, 1.748, 24.264], [0.306, 9.581, 21.094], [3.754, 0.455, 24.629], [3.748, 9.757, 21.028], [7.255, 9.585, 23.161], [0.256, 4.34, 23.179], [2.003, 3.223, 22.882], [5.461, 6.165, 20.583], [7.252, 2.895, 24.698], [9.002, 1.748, 24.267], [9.005, 3.226, 22.886], [8.621, 4.767, 18.808], [1.234, 0.312, 17.792], [7.164, 9.961, 20.946], [7.254, 8.149, 24.695], [1.999, 0.499, 22.678], [9.009, 5.754, 22.697], [9.002, 0.501, 22.678], [2.007, 8.47, 22.875], [3.814, 4.427, 20.97], [0.253, 2.894, 24.7], [5.504, 0.497, 22.677], [7.182, 5.463, 14.72], [3.755, 4.338, 23.171], [9.607, 1.46, 13.672], [0.143, 4.522, 20.953], [3.919, 3.492, 19.022], [3.757, 8.151, 24.694], [1.974, 5.485, 20.606], [7.74, 8.546, 19.446], [2.02, 8.606, 20.471], [8.341, 2.174, 14.928], [5.369, 2.212, 19.85], [5.506, 7.001, 24.274], [10.267, 1.56, 17.123], [2.14, 4.422, 18.871], [5.451, 0.895, 16.147], [7.252, 0.453, 24.634], [3.759, 5.706, 24.646], [7.359, 7.118, 20.922], [9.004, 8.342, 12.283], [0.401, 9.417, 16.52], [3.756, 9.586, 23.157], [8.96, 10.114, 18.937], [4.461, 3.322, 16.997], [7.256, 5.706, 24.651], [2.686, 0.268, 16.241], [9.006, 8.472, 22.883], [5.484, 4.858, 18.994], [9.568, 0.626, 20.507], [5.506, 3.222, 22.879], [0.264, 5.707, 24.654], [2.002, 1.748, 24.266], [7.23, 4.62, 21.022], [5.354, 0.302, 20.513], [9.002, 5.891, 20.517], [3.455, 6.983, 20.538], [0.257, 9.588, 23.159], [0.251, 0.453, 24.634], [9.008, 7.005, 24.279], [0.292, 8.75, 12.068], [7.255, 4.34, 23.176], [5.351, 10.159, 18.61], [3.753, 2.895, 24.695], [0.26, 8.151, 24.693], [8.142, 0.684, 16.796], [2.731, 8.34, 15.562], [10.472, 3.372, 18.427], [8.641, 1.402, 10.816], [10.288, 6.031, 13.399], [6.411, 3.404, 14.968], [1.553, 6.28, 15.68], [0.743, 7.011, 20.388], [3.5, 2.329, 14.73], [7.12, 8.717, 17.418], [4.442, 10.114, 10.791], [2.047, 9.216, 18.661], [3.555, 7.394, 13.779], [0.576, 5.23, 14.697], [7.247, 2.812, 17.382], [5.496, 7.354, 11.926], [7.63, 6.541, 12.088], [3.916, 1.623, 16.42], [8.557, 2.239, 19.91], [8.04, 6.307, 16.628], [2.966, 1.74, 18.151], [9.286, 7.632, 15.471], [4.583, 8.138, 16.79]]}, "structure_after_r2SCAN": {"cell_angstrom": [10.5, 10.5, 30.0], "elements": "Si O O Si O O O O O O O O O O Si O O O O Si O Si O Si O O O Si O O Si O Si Si O O O O O Si O O Si Si Si Si Si O O O O O O Si Si O O O Si Si Si Si O O O O O O Si Si O O O O O Hf O O Hf Hf O O O Hf Hf O Hf O Hf O O Hf O O O O O O O O O O Hf Hf O Hf O Hf Hf Hf O O Hf O O O O O O O O Hf O O O O O O Hf O O Hf O Hf Hf O Hf O Hf Hf Hf O O O Nd Nd Nd O O Nd O O O O O O O Mo O O Nd Mo O Nd O O O", "tags": "01100000110010110111111101010010011001101110101111100110110000110000011012222112121222122211122222122121112111112111221112112121122211112221212211111111111111111111111", "positions_angstrom": [[5.218, 5.362, 8.065], [10.18, 4.727, 15.354], [9.118, 3.638, 9.609], [4.324, 3.213, 6.176], [1.137, 1.319, 5.992], [6.629, 0.207, 6.194], [0.399, 10.289, 8.146], [4.559, 6.758, 7.506], [6.191, 7.617, 18.751], [5.576, 2.019, 10.36], [2.836, 3.386, 5.534], [2.194, 7.564, 6.722], [2.892, 8.4, 11.481], [7.838, 1.337, 8.312], [1.622, 3.513, 9.351], [8.978, 6.162, 10.202], [4.456, 1.588, 6.305], [0.745, 8.333, 10.128], [3.298, 5.971, 11.466], [2.213, 2.533, 13.611], [5.204, 5.333, 9.673], [5.474, 0.461, 9.907], [2.141, 0.123, 10.112], [5.961, 2.827, 11.718], [0.028, 6.51, 5.573], [0.365, 0.223, 11.968], [10.154, 7.907, 7.727], [3.166, 9.392, 10.209], [5.563, 3.87, 5.3], [4.366, 4.037, 7.599], [6.062, 8.703, 17.513], [4.326, 9.26, 6.353], [7.028, 4.199, 6.002], [9.688, 5.124, 9.224], [9.016, 9.558, 9.539], [3.38, 8.829, 8.718], [7.637, 2.713, 6.21], [6.848, 10.241, 10.248], [2.48, 1.844, 12.193], [1.472, 2.885, 6.27], [0.955, 1.844, 14.318], [9.721, 3.07, 12.358], [8.165, 0.405, 9.64], [0.607, 7.782, 6.404], [3.984, 7.299, 12.154], [0.201, 0.11, 6.525], [10.482, 8.978, 15.08], [4.866, 4.012, 11.921], [1.953, 4.155, 13.64], [6.133, 2.062, 13.084], [1.155, 8.973, 13.945], [1.792, 2.91, 7.862], [9.182, 0.542, 6.213], [4.074, 4.786, 10.737], [8.788, 3.02, 11.037], [9.522, 5.233, 7.623], [7.353, 3.713, 11.474], [3.066, 3.778, 10.012], [10.381, 8.952, 8.959], [7.81, 1.194, 6.71], [5.103, 0.162, 6.746], [3.623, 8.076, 7.292], [0.81, 4.908, 9.438], [0.887, 2.347, 10.234], [5.194, 0.178, 8.354], [0.514, 9.245, 5.689], [6.644, 5.122, 7.297], [0.252, 3.848, 5.797], [9.777, 5.136, 6.036], [1.446, 1.128, 11.123], [9.411, 10.148, 14.747], [8.309, 4.967, 5.314], [1.051, 1.38, 19.399], [6.013, 8.518, 22.59], [6.014, 5.799, 22.406], [2.516, 7.054, 23.987], [2.515, 5.8, 22.406], [9.472, 7.221, 18.681], [7.538, 3.464, 18.964], [6.011, 1.798, 23.979], [0.8, 9.63, 20.819], [4.261, 0.505, 24.344], [4.303, 9.811, 20.725], [7.762, 9.636, 22.876], [0.763, 4.391, 22.893], [2.51, 3.274, 22.597], [5.898, 6.193, 20.267], [7.76, 2.946, 24.413], [9.51, 1.798, 23.982], [9.513, 3.277, 22.6], [9.095, 4.76, 18.498], [1.545, 0.348, 17.581], [7.744, 10.006, 20.697], [7.762, 8.2, 24.409], [2.506, 0.55, 22.392], [9.517, 5.805, 22.412], [9.51, 0.552, 22.393], [2.515, 8.52, 22.589], [4.295, 4.483, 20.688], [0.76, 2.945, 24.415], [6.011, 0.548, 22.392], [7.441, 5.546, 14.489], [4.263, 4.388, 22.886], [9.765, 1.35, 13.452], [0.614, 4.581, 20.67], [4.339, 3.504, 18.701], [4.264, 8.202, 24.408], [2.46, 5.546, 20.318], [8.165, 8.568, 19.121], [2.524, 8.672, 20.189], [8.456, 2.034, 14.718], [5.783, 2.219, 19.563], [6.014, 7.052, 23.988], [10.607, 1.623, 16.952], [2.56, 4.442, 18.62], [5.704, 0.984, 15.913], [7.76, 0.504, 24.348], [4.266, 5.757, 24.36], [7.779, 7.176, 20.618], [9.077, 8.257, 12.384], [0.77, 9.346, 16.455], [4.264, 9.637, 22.872], [9.456, 10.079, 18.637], [4.759, 3.386, 16.686], [7.764, 5.757, 24.366], [2.962, 0.291, 16.01], [9.514, 8.523, 22.598], [5.921, 4.859, 18.707], [9.935, 0.591, 20.248], [6.013, 3.273, 22.594], [0.771, 5.758, 24.369], [2.51, 1.798, 23.98], [7.726, 4.661, 20.731], [5.91, 0.345, 20.249], [9.431, 5.918, 20.219], [3.957, 7.038, 20.262], [0.765, 9.639, 22.874], [0.758, 0.504, 24.349], [9.516, 7.055, 23.994], [0.405, 8.392, 12.08], [7.762, 4.391, 22.891], [6.241, 10.097, 18.396], [4.261, 2.946, 24.409], [0.768, 8.201, 24.408], [8.451, 0.759, 16.623], [2.98, 8.368, 15.498], [10.937, 3.343, 18.354], [8.637, 1.408, 10.838], [11.094, 6.436, 12.918], [6.712, 3.43, 14.811], [1.963, 6.229, 15.613], [1.271, 7.08, 20.065], [3.594, 2.392, 14.501], [7.633, 8.59, 16.998], [4.453, 10.148, 10.804], [2.569, 9.322, 18.416], [3.714, 7.384, 13.718], [0.956, 5.502, 14.402], [7.53, 2.904, 17.096], [5.534, 7.362, 11.775], [7.613, 6.569, 12.029], [4.15, 1.687, 16.104], [8.924, 2.196, 19.591], [8.506, 6.277, 16.332], [3.297, 1.807, 17.885], [9.96, 7.453, 15.223], [4.949, 8.507, 16.483]]}, "notes_on_the_results": {"known_limit": "Where our DFT code holds a lanthanide's 4f shell in the core, it uses pslibrary's PAW files with an added f projector. That projector was set by agreement with VASP, so a repeat in VASP isn't wholly independent. "}, "run_times": ["melt and quench of 2 cells with the learned potential PET-MAD, 64 runs (167 atoms): 3,159 to 6,174 s each on 4 vCPUs (AMD EPYC).", "r²SCAN relaxation in our DFT code, 128 runs (167 atoms): 173 to 892 s each on 16 vCPUs (AMD EPYC, Intel Xeon).", "HSE06 single point in our DFT code, 4 runs (167 atoms): 528 to 905 s each on 16 vCPUs (AMD EPYC)."]}